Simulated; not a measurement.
{"series": "Na on C's site in different crystals, at a charge of +3, as a scatterer of heat", "what_changes": "the host, in order of its own conductivity", "about": "These values are gathered from the members' own records, and the series may have further members that aren't given here. A pair of members is compared in the methods that have both. The methods disagree on it if two put it in opposite orders, each by more than any stated margin, and it's otherwise too close to tell if one is within that margin. Signs are counted likewise. A percentage is null where the mean size is within the margin. Agreement between methods doesn't show that they're right.", "quantities": [{"quantity": "the thermal resistivity that 1e20 defects per cm³ add at 300 K, in m K/kW", "methods_and_checks": ["Each value is from VASP's force constants in that method, our T-matrix for one defect, and phono3py's Boltzmann equation, with our own sum over the three lowest branches. HSE06 and PBEsol take part of their force constants from r²SCAN, so the three aren't independent. Scattering by free carriers is left out, and for dopants that give them the measured added resistivity is typically four times r²SCAN's. For other impurities r²SCAN's is typically off by a factor of 1.6, either way. Both missed our pass mark of 1.5. Defects nearly always lower the conductivity, so the tally of signs says little here."], "members": [{"member": "4H-SiC", "note": "It's rough in PBEsol, for a reason that its own record gives. It's at 2b (0.3333, 0.6667, 0.4381). In r²SCAN the guest has moved 1.3 Å off the site of the C that it replaces, so it isn't a plain substitution, and is more like an interstitial beside a vacancy.", "r²SCAN": 5.42, "HSE06": 5.78, "PBEsol": 5.83}, {"member": "3C-SiC", "note": "It's rough in every method, for a reason that its own record gives. In r²SCAN the guest has moved 1.0 Å off the site of the C that it replaces, so it isn't a plain substitution.", "r²SCAN": 5.97, "HSE06": 6.14, "PBEsol": 5.33}], "agreement": {"all methods": {"on_each_member's_sign": {"agree": 2, "disagree": 0}, "on_each_pair's_order": {"agree": 0, "disagree": 1}}, "HSE06 against r²SCAN": {"on_each_member's_sign": {"agree": 2, "disagree": 0}, "on_each_pair's_order": {"agree": 1, "disagree": 0}, "mean_difference": 0.265, "mean_absolute_difference_as_percent_of_the_mean_size": 4.7, "mean_absolute_difference_in_changes_between_members_as_percent_of_their_mean_size": 34.5}, "PBEsol against r²SCAN": {"on_each_member's_sign": {"agree": 2, "disagree": 0}, "on_each_pair's_order": {"agree": 0, "disagree": 1}, "mean_difference": -0.115, "mean_absolute_difference_as_percent_of_the_mean_size": 9.2, "mean_absolute_difference_in_changes_between_members_as_percent_of_their_mean_size": 190.9}}}, {"quantity": "the fall in the conductivity, as a mean over directions, at 300 K with 1e20 defects per cm³, in per cent", "methods_and_checks": ["Each value is from VASP's force constants in that method, our T-matrix for one defect, and phono3py's Boltzmann equation, with our own sum over the three lowest branches. HSE06 and PBEsol take part of their force constants from r²SCAN, so the three aren't independent. Scattering by free carriers is left out, and for dopants that give them the measured added resistivity is typically four times r²SCAN's. For other impurities r²SCAN's is typically off by a factor of 1.6, either way. Both missed our pass mark of 1.5. Defects nearly always lower the conductivity, so the tally of signs says little here."], "members": [{"member": "4H-SiC", "note": "It's rough in PBEsol, for a reason that its own record gives. It's at 2b (0.3333, 0.6667, 0.4381). In r²SCAN the guest has moved 1.3 Å off the site of the C that it replaces, so it isn't a plain substitution, and is more like an interstitial beside a vacancy.", "r²SCAN": 69.1, "HSE06": 72.4, "PBEsol": 70.7}, {"member": "3C-SiC", "note": "It's rough in every method, for a reason that its own record gives. In r²SCAN the guest has moved 1.0 Å off the site of the C that it replaces, so it isn't a plain substitution.", "r²SCAN": 74.0, "HSE06": 76.1, "PBEsol": 71.1}], "agreement": {"margin": 1.0, "all methods": {"on_each_member's_sign": {"agree": 2, "disagree": 0}, "on_each_pair's_order": {"agree": 0, "disagree": 0, "too_close_to_tell": 1}}, "HSE06 against r²SCAN": {"on_each_member's_sign": {"agree": 2, "disagree": 0}, "on_each_pair's_order": {"agree": 1, "disagree": 0}, "mean_difference": 2.7, "mean_absolute_difference_as_percent_of_the_mean_size": 3.8, "mean_absolute_difference_in_changes_between_members_as_percent_of_their_mean_size": 24.5}, "PBEsol against r²SCAN": {"on_each_member's_sign": {"agree": 2, "disagree": 0}, "on_each_pair's_order": {"agree": 0, "disagree": 0, "too_close_to_tell": 1}, "mean_difference": -0.65, "mean_absolute_difference_as_percent_of_the_mean_size": 3.1, "mean_absolute_difference_in_changes_between_members_as_percent_of_their_mean_size": 91.8}}}, {"quantity": "the guest's mean stiffness against being moved alone, as a change in per cent from that of the atom that it replaces", "methods_and_checks": ["Each value is from VASP's force constants in that method, our T-matrix for one defect, and phono3py's Boltzmann equation, with our own sum over the three lowest branches. HSE06 and PBEsol take part of their force constants from r²SCAN, so the three aren't independent. Scattering by free carriers is left out, and for dopants that give them the measured added resistivity is typically four times r²SCAN's. For other impurities r²SCAN's is typically off by a factor of 1.6, either way. Both missed our pass mark of 1.5."], "members": [{"member": "4H-SiC", "note": "It's rough in PBEsol, for a reason that its own record gives. It's at 2b (0.3333, 0.6667, 0.4381). In r²SCAN the guest has moved 1.3 Å off the site of the C that it replaces, so it isn't a plain substitution, and is more like an interstitial beside a vacancy.", "r²SCAN": -58.0, "HSE06": -61.0, "PBEsol": -62.0}, {"member": "3C-SiC", "note": "It's rough in every method, for a reason that its own record gives. In r²SCAN the guest has moved 1.0 Å off the site of the C that it replaces, so it isn't a plain substitution.", "r²SCAN": -63.0, "HSE06": -65.0, "PBEsol": -68.0}], "agreement": {"margin": 2.0, "all methods": {"on_each_member's_sign": {"agree": 2, "disagree": 0}, "on_each_pair's_order": {"agree": 1, "disagree": 0}}, "HSE06 against r²SCAN": {"on_each_member's_sign": {"agree": 2, "disagree": 0}, "on_each_pair's_order": {"agree": 1, "disagree": 0}, "mean_difference": -2.5, "mean_absolute_difference_as_percent_of_the_mean_size": 4.1, "mean_absolute_difference_in_changes_between_members_as_percent_of_their_mean_size": 20.0}, "PBEsol against r²SCAN": {"on_each_member's_sign": {"agree": 2, "disagree": 0}, "on_each_pair's_order": {"agree": 1, "disagree": 0}, "mean_difference": -4.5, "mean_absolute_difference_as_percent_of_the_mean_size": 7.4, "mean_absolute_difference_in_changes_between_members_as_percent_of_their_mean_size": 20.0}}}]}